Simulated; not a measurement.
{"formula": "Rh2IrPt9", "space_group": "P4/mmm", "property": "electric field gradients and quadrupole couplings", "method": {"name": "r²SCAN", "program": "dft", "known_error": "In our tests on 74 crystals, none a known magnet or with a U, 83 quadrupole couplings lay typically 10% from the measured ones, but small ones can be far off, and in four salts with nearly degenerate d orbitals Fe's Mössbauer splittings were mostly 1.6 to 3 times too large."}, "notes": ["Spin–orbit coupling is left out, which can move the gradients at and beside Ir and Pt. In our tests it moved some heavy elements' by next to nothing, and Bi's in Bi₂Se₃ by over half.", "The gradients are those of the magnetic state, whose order, uneven filling of the orbitals or slight distortion can give a site a gradient or an asymmetry that the structure's symmetry forbids.", "The remaining notes are on the crystal's structure and ground state.", "The magnetic orders were compared without spin–orbit coupling, which is strong on Rh, and can change which is lowest."], "caution": "Some of these results are doubtful; see the notes after them.", "values": {"sites": null}, "structure": {"cell": {"a": 3.907, "c": 11.747}, "sites": [["Rh", "2g", 0, 0, 0.3327], ["Ir", "1a", 0, 0, 0], ["Pt", "1c", 0.5, 0.5, 0], ["Pt", "2e", 0, 0.5, 0.5], ["Pt", "2h", 0.5, 0.5, 0.3342], ["Pt", "4i", 0, 0.5, 0.1666]], "relaxed_in": "r²SCAN", "starting_structure": "a calculated one from the Alexandria database"}, "ground_state": {"method": "r²SCAN", "program": "dft", "energy_above_hull_meV_per_atom": 38, "magnetic_order": "ferromagnetic", "kind_of_order_is_decided_in_this_method": false}, "notes_on_the_results": {"notes": ["The gradients are for atoms at rest. Vzz is the tensor's principal value of largest size, in 10²¹ V/m², and η its asymmetry. C_Q is the size of eQVzz/h, for ¹⁹¹Ir, which has spin 3/2 and Q = +816 mb (Stone, IAEA, INDC(NDS)-0833, 2021). A site's number counts its element's sites in the structure's order. None is given as a value, since a gradient at Ir didn't settle.", "The gradient at Ir didn't settle, since its Vzz of about +1.36 changes by 0.53 on a coarser mesh of k-points.", "Vzz at other sites: Rh −0.40, Pt1 −0.41, Pt2 +0.28, Pt3 −0.59, Pt4 −0.65. Vzz at Pt1, Pt2 and Pt3 is unsure, since it changes much with the k-points.", "At another element's site that isn't called unsure, a coarser mesh of k-points may change the gradient by up to a quarter, or by 0.04 × 10²¹ V/m² where it is small.", "The remaining notes are on the crystal's structure and ground state.", "The magnetic order is undecided, since the lowest states are too close to rank with confidence. DFT often gives a metal weak moments that the real one lacks, so this one's may not be real.", "Spin–orbit coupling takes the ground state's largest spin moment from 0.56 to 0.32 μB."]}, "run_times": {"this_property": ["r²SCAN single point with electric field gradients, 2 runs (12 atoms, spin-polarised, 800 eV cutoff): 2.2 min (486 k-points) and 2.7 min (1,024 k-points) on 16 vCPUs."]}}